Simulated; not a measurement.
{"formula": "KPuGe2Br8", "space_group": "P-1", "property": "refractive index and optical absorption", "method": {"name": "r²SCAN+rVV10 by independent particles, moved to HSE06's gap, without excitons, local fields, phonons or spin–orbit coupling", "program": "dft", "known_error": "We have no test on magnets, and in our tests on 54 other crystals with direct gaps over 1.2 eV, it missed the refractive index measured below the gap by 3% on average."}, "notes": ["Spin–orbit coupling, which is left out, splits a partly filled f shell, and may change the gap and this spectrum markedly.", "The onsets share the error of HSE06's gap. We have no test on such magnets, and in our tests on four magnetic dioxides of actinides HSE06 missed the measured gap by 0.3 eV on average.", "Coordinates of k are in the reciprocal axes of the conventional cell.", "The remaining notes are on the crystal's structure and ground state.", "A partly filled 5f shell has several states in r²SCAN, and a calculation can end in one that is up to 0.1 eV per atom above the lowest, with another gap and another ranking of the magnetic orders.", "r²SCAN puts the filled 5f levels of plutonium too high and the empty ones too low, so the real gap may be much wider than r²SCAN's, as it was by 1.5 to 2 eV in our tests of three dioxides.", "With spin–orbit coupling a gap in r²SCAN+rVV10 is usually too narrow, so it needn't be nearer the real one than the gap without.", "r²SCAN+rVV10 can choose the wrong magnetic order, or give one to a crystal that really has none."], "caution": "Some of these results are doubtful; see the notes after them.", "values": {"refractive_index_at_long_wavelengths": 1.92, "electronic_permittivity": 3.68, "refractive_index_at_589_nm": 1.97, "refractive_index_at_589_nm_by_polarisation": {"at 38° from a": 1.91, "at 17° from c": 1.97, "at 39° from b": 2.03}, "birefringence_at_long_wavelengths": 0.105, "birefringence_at_589_nm": 0.125, "abbe_number": 24, "onset_of_direct_absorption_at_1_per_μm_eV": 3.23, "onset_above_band_gap_eV": 0.28, "onset_of_direct_absorption_at_10_per_μm_eV": 4.66, "direct_absorption_at_589_nm_per_μm": 0, "efficiency_of_an_ideal_solar_cell_0.5_μm_thick_by_direct_absorption_percent": 1.4}, "structure": {"cell": {"a": 6.415, "b": 7.1, "c": 9.002, "alpha": 85.32, "beta": 87.23, "gamma": 88.43}, "sites": [["K", "1a", 0, 0, 0], ["Pu", "1b", 0, 0, 0.5], ["Ge", "2i", 0.479, 0.474, 0.2483], ["Br", "2i", 0.2489, 0.8261, 0.275], ["Br", "2i", 0.2455, 0.3415, 0.4766], ["Br", "2i", 0.2744, 0.856, 0.7267], ["Br", "2i", 0.2567, 0.3728, 0.055]], "relaxed_in": "r²SCAN+rVV10", "starting_structure": "a calculated one from the Alexandria database"}, "ground_state": {"method": "r²SCAN+rVV10", "program": "dft", "energy_above_hull_meV_per_atom": 67, "magnetic_order": "ferromagnetic", "kind_of_order_is_decided_in_this_method": false}, "notes_on_the_results": {"notes": ["Every transition is moved up by 1.91 eV, which makes the least direct gap 2.97 eV, as in HSE06. That is also its band gap, to within 0.02 eV.", "The transition across r²SCAN+rVV10's least direct gap, at a point near k = (0.38, 0.37, −0.04), is forbidden or nearly so: its Kane energy 2|p|²/m is under 0.01 eV. The first transition at that point whose mean Kane energy is 1 eV or more lies 2.90 eV higher.", "Some polarisation reaches 1 per μm at 3.20 eV, but from 3.68 to 4.06 eV none does, and only at 4.54 eV do they all. The first polarisation lies nearly perpendicular to the bc plane and the last at 30° from c, 69° apart. In between, the strongest absorption falls back to 0.00 per μm, at 3.75 eV.", "Up to 10 eV, the mean ε₂, smoothed by 0.1 eV, has peaks of 1.2 at 4.9 eV and 5.3 at 7.1 eV.", "Sunlight (AM1.5G) offers 2.1 mA/cm² above the band gap of 2.95 eV, of which a film 500 nm thick on a mirror, with no reflection at its front, absorbs 0.6. With only the radiative loss of a perfect absorber with that gap, a film's efficiency would be 1.4%. That is as uncertain as the absorption near the edge.", "The shift exceeds the gap that it corrects, so the strength of the absorption near the edge is uncertain. Where that absorption is strong, the index is uncertain too, even at long wavelengths. In a magnet one shift for all transitions is crude, and those within an ion's own shell, which colour many such crystals, are missing. With Pu, spin–orbit coupling could lower the edge by anything from almost nothing to about 1.2 eV, and no value from this spectrum is corrected for that. If p, d or f levels of Pu form a band edge, spin–orbit coupling mixes them, which can brighten a weak or forbidden transition, though not one that parity forbids, and can shrink the spread between polarisations. r²SCAN+rVV10 misplaces the f levels of Pu, so the transitions from or to them are unreliable.", "A weaker band lies below the main absorption, and the onset at 1 per μm may be either's.", "The remaining notes are on the crystal's structure and ground state.", "The ground state's moments on plutonium are the spins alone, without the orbital moments that spin–orbit coupling brings. The real moments on plutonium, and their order, may be quite different, or they may vanish.", "The magnetic order is undecided, since the lowest states are too close to rank with confidence."]}, "run_times": {"this_property": ["HSE06 single point with band energies, 2 runs (12 atoms, 24 k-points, bands at 5 k-points, spin-polarised): 14 to 19 min each on 16 vCPUs (AMD EPYC).", "PBEsol+U single point, 2 runs (12 atoms, 8 k-points, spin-polarised): 9 to 27 s each on 4 vCPUs (AMD EPYC).", "PBEsol+U search for the lowest filling of the orbitals (12 atoms, 8 k-points, spin-polarised, light settings): 36 s on 4 vCPUs (AMD EPYC).", "r²SCAN+rVV10 single point with independent-particle optics, 2 runs (12 atoms, 96 k-points, spin-polarised): 3.1 min (1 k-point for the optics, 33 empty bands) and 13 min (82 empty bands, k·p interpolation between the k-points) on 16 vCPUs (Intel Xeon).", "Together these used 13 vCPU-hours."]}}